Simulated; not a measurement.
{"formula": "K4NaH5", "space_group": "R-3m", "property": "relaxed structure and formation energy", "method": {"name": "r²SCAN", "program": "dft", "known_error": "On compounds other than oxides and halides in our tests, it missed measured formation enthalpies by 0.06 eV per atom and volumes by 1.6% on average. Its competing phases and elements may have used any of our builds. Put on one zero, their energies agreed within 0.13 meV per atom in nine of ten, but about one magnetic run in fifty ended in another state."}, "notes": ["A learned potential took the relaxation's first steps, and DFT finished it. No distortion of lower symmetry was looked for, except any that an order of spins or orbitals brings, so the crystal may be unstable against one.", "The hull is built from a list of measured and predicted phases of these elements, in the same method. Most of those were relaxed by a learned potential and then loosely by DFT, which in a few left the potential's cell as it was.", "The formation energy leaves out zero-point energy, which matters with so much hydrogen.", "A label such as K1 counts that element's sites, in the structure's order.", "The formation energy is relative to bcc K, bcc Na and H₂ molecules.", "Our list of phases has no other structure of this formula, so none was compared.", "The gap in r²SCAN is typically 20 to 30% too narrow, by our tests."], "values": {"formation_energy_eV_per_atom": -0.269, "energy_above_hull_meV_per_atom": 22, "cohesive_energy_eV_per_atom": 1.88, "band_gap_eV": 3.86, "gap_is_direct": false, "least_direct_gap_eV": 3.91, "density_g_per_cm3": 1.48, "volume_Å3_per_atom": 20.75, "magnetic_order": "none", "dimensions_of_bonding": 3, "is_polar": false, "nearest_neighbours_Å": {"Na–H": 2.6, "K–H": 2.79}, "neighbours": {"K1": "6 H at 2.79 Å [KH₆ octahedron]", "K2": "6 H at 2.79 Å [KH₆ octahedron]", "Na": "6 H at 2.60 Å [NaH₆ octahedron, angles 84 to 96°]", "H1": "6 K at 2.79 Å", "H2": "6 K at 2.79 Å", "H3": "3 Na at 2.60 Å and 3 K at 2.79 Å"}, "shortest_distances_of_other_pairs_Å": {"K–Na": 3.74, "K–K": 3.87, "Na–Na": 3.87}, "lowest_mixture_of_other_formulas": [{"formula": "KH", "space_group": "Fm-3m", "share_of_atoms": 0.8, "formation_energy_eV_per_atom": -0.292, "structure_is_from": "the Materials Project"}, {"formula": "NaH", "space_group": "Fm-3m", "share_of_atoms": 0.2, "formation_energy_eV_per_atom": -0.288, "structure_is_from": "the Materials Project"}], "energy_above_that_mixture_meV_per_atom": 22}, "structure": {"cell": {"a": 3.875, "c": 47.878}, "sites": [["K", "6c", 0, 0, 0.2014], ["K", "6c", 0, 0, 0.3959], ["Na", "3a", 0, 0, 0], ["H", "3b", 0, 0, 0.5], ["H", "6c", 0, 0, 0.0973], ["H", "6c", 0, 0, 0.3056]], "relaxed_in": "r²SCAN", "before_relaxation": {"source": "a calculated one from the Alexandria database", "space_group": "R-3m", "cell": {"a": 3.859, "c": 47.669}, "sites": [["K", "6c", 0, 0, 0.2013], ["K", "6c", 0, 0, 0.396], ["Na", "3a", 0, 0, 0], ["H", "3b", 0, 0, 0.5], ["H", "6c", 0, 0, 0.0972], ["H", "6c", 0, 0, 0.3059]]}}, "notes_on_the_results": {"notes": ["Through its 6 H, Na shares edges with 6 Na. That count leaves out K.", "The relaxed crystal is itself among the listed phases, one from Alexandria.", "No moments survive from a start with parallel spins.", "The band gap is indirect, from the zone-boundary point k = (0, 0.5, 1) to the zone-boundary point k = (0.5, 0, 0.5). At their nearest, the two edges' k-points lie 0.20 Å⁻¹ apart. The least direct gap lies at the zone-boundary point k = (0.5, 0, 0.5). Here k is in the reciprocal axes of the conventional cell."]}, "run_times": {"relaxation_and_ground_state": ["The learned potential PET-MAD, first guess at the structure, which DFT may not use (10 atoms): 9 s on 4 vCPUs (AMD EPYC).", "r²SCAN single point (10 atoms, 49 k-points, spin-polarised): 9 s on 4 vCPUs (Intel Xeon).", "r²SCAN relaxation (10 atoms, 49 k-points, 6 steps): 18 s on 4 vCPUs (Intel Xeon).", "r²SCAN relaxation (10 atoms, 200 k-points, 2 steps): 9 s on 16 vCPUs (Intel Xeon).", "r²SCAN single point with band energies, 3 runs (10 atoms, 49 k-points): from 8 s (bands at 15 k-points) to 11 s (bands at 40 k-points) on 4 vCPUs (Intel Xeon), summing to 29 s.", "Together these used 6.7 vCPU-minutes."]}}